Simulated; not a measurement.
{"formula": "SrCrN2", "space_group": "P2_1/c", "property": "band gap and magnetic moments under pressure", "method": {"name": "r²SCAN, from cells of slightly less and more volume with the shape and atoms relaxed, at 0 K", "program": "dft", "known_error": "In our tests of r²SCAN on nine mostly stiff crystals without moments, the gap's dE/d ln V was on average 1.0 eV from the measured one and its dE/dP 7 meV per GPa, though a soft crystal's error per GPa can be many times that, and those tests say nothing of a magnet's slopes."}, "notes": ["The remaining notes are on the crystal's structure and ground state.", "r²SCAN can choose the wrong magnetic order, or give one to a crystal that really has none."], "caution": "Some of these results are doubtful; see the notes after them.", "structure": {"cell": {"a": 6.003, "b": 7.542, "c": 5.708, "beta": 113.14}, "sites": [["Sr", "4e", 0.1633, 0.0817, 0.3193], ["Cr", "4e", 0.3937, 0.6388, 0.4145], ["N", "4e", 0.2938, 0.7043, 0.088], ["N", "4e", 0.2727, 0.0862, 0.9246]], "relaxed_in": "r²SCAN", "starting_structure": "a calculated one from the Materials Project"}, "values": {"gap_slope_with_pressure_meV_per_GPa": null, "gap_slope_with_log_volume_eV": null, "least_direct_gap_slope_with_log_volume_eV": -1.39, "log_moment_slope_with_log_volume": 0.97, "hydrostatic_bulk_modulus_GPa": 91.6}, "ground_state": {"method": "r²SCAN", "program": "dft", "energy_above_hull_meV_per_atom": 82, "band_gap_eV": 0.2, "magnetic_order": "antiferromagnetic"}, "notes_on_the_results": {"notes": ["With 1% less and more volume (steps of 0.01 in ln V), and the shape and atoms relaxed, in the same magnetic order, the pressure changes by +0.94 and −0.90 GPa, which is a bulk modulus of 91.6 GPa. Each 1% of volume changes a by 0.36%, b by 0.30% and c by 0.34%, and the angles too.", "The r²SCAN gap changes by +14 meV when squeezed and by −19 meV when stretched. Those make no single slope, as the top of the valence bands moves to another k-point when stretched. The squeezed side alone gives a dE/d ln V of −1.37 eV and the stretched side −1.87, and neither counts as a result.", "The least direct gap changes by +14 meV when squeezed and by −14 meV when stretched, so its dE/d ln V is −1.39 eV and its dE/dP is 15.1 meV per GPa.", "The integral of the spin density's size, which is 0.42 μB per atom, changes by −0.97% when squeezed and by +0.97% when stretched, so d ln m/d ln V is 0.97.", "The remaining notes are on the crystal's structure and ground state.", "Calculated moments can open a gap as narrow as this crystal's in one that is really a metal, as r²SCAN's do in TaSe₂, though a real gap may also be wider."]}, "run_times": {"this_property": ["r²SCAN relaxation in a fixed cell, 9 runs (16 atoms, 180 k-points, spin-polarised): from 25 s (2 steps) to 2.2 min (5 steps) on 16 vCPUs, summing to 8.1 min.", "r²SCAN single point with band energies, 3 runs (16 atoms, 180 k-points, bands at 174 k-points, spin-polarised): 41 to 92 s each on 16 vCPUs, summing to 2.9 min.", "Together these used 2.9 vCPU-hours."]}}